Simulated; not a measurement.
{"formula": "BaGeTeO6", "space_group": "P312", "property": "point defect", "of": {"defect": "Ge vacancy"}, "method": {"name": "r²SCAN supercell at one k-point, searched from several starting structures in PBEsol, corrected for its size, and set against HSE06's band edges", "program": "VASP 6.6.1, with our DFT code for the band edges and the permittivity, and pydefect 0.10.1 for the correction"}, "notes": ["Charges from +4 to −4 were calculated, in a supercell of 72 atoms whose images lie 10.2 Å apart. There, at one mean-value k-point, away from Γ, VASP relaxed 67 defect structures with PBEsol, and then, with r²SCAN, the best at each charge that the defect held. A relaxation stops, often at its first step in the second functional, once it is predicted to gain under 4 meV more in the first or 8 meV in the second, and that gain is counted. One that runs out of steps may have up to 50 meV left. The size correction (after Kumagai and Oba) uses a static permittivity of 7.8 to 10.6 by axis.", "Only the nearest neighbours are listed, so longer bonds may be left out.", "The remaining notes are on the crystal's structure and ground state.", "The gap in r²SCAN is typically 20 to 30% too narrow, by our tests."], "caution": "Some of these results are doubtful; see the notes after them.", "structure": {"cell": {"a": 5.11, "c": 5.848}, "sites": [["Ba", "1a", 0, 0, 0], ["Ge", "1d", "1/3", "2/3", 0.5], ["Te", "1f", "2/3", "1/3", 0.5], ["O", "6l", 0.0039, 0.3885, 0.6856]], "relaxed_in": "r²SCAN", "starting_structure": "a calculated one, made by putting other elements into a structure from the Materials Project or the Crystallography Open Database and relaxing it with the learned potential PET-OMat"}, "values": {"stable_charges": null, "transition_levels": null, "formation_energy_with_fermi_level_at_valence_band_top_eV": null, "formation_energy_with_fermi_level_in_mid_gap_eV": null}, "ground_state": {"method": "r²SCAN", "program": "our DFT code", "energy_above_hull_meV_per_atom": 0, "magnetic_order": "none"}, "notes_on_the_results": {"notes": ["The band edges are HSE06's, by our DFT code, 5.0 eV apart. Aligned by the mean electrostatic potential, HSE06's valence-band top lies 0.80 eV below r²SCAN's, and its conduction-band bottom 0.33 eV above r²SCAN's, whose gap is 3.89 eV with the supercell's settings. These values leave out spin–orbit coupling, which hardly changes the ground state's gap. Unless it is said below, a deep level stays put while those edges move, so its depth changes by that edge's shift.", "The defect's levels aren't settled, since at a charge of −2 a run didn't finish or didn't settle.", "The study goes on without counting those runs of the defect, so none of the numbers below is settled. As the Fermi level rises through the gap, the defect's charge goes from +3 to +1, then 0, then −1, then −2, then −3, then −4. (+3/+1) lies 0.88 eV above the valence-band top and 4.14 eV below the conduction-band bottom. It takes more than one electron at once (negative U), and there the charge +2 lies 0.54 eV higher. (+1/0) lies 1.56 eV above the valence-band top and 3.47 eV below the conduction-band bottom. (0/−1) lies 2.71 eV above the valence-band top and 2.31 eV below the conduction-band bottom. (−1/−2) lies 2.91 eV above the valence-band top and 2.11 eV below the conduction-band bottom. (−2/−3) isn't settled: it comes out 3.47 eV above the valence-band top and 1.55 eV below the conduction-band bottom, but would move towards the trapped hole's level by as much as that one is too deep. The crossing (−2/−4) doesn't depend on that, and lies 3.78 eV above the valence-band top. (−3/−4) lies 4.09 eV above the valence-band top and 0.93 eV below the conduction-band bottom: its hole traps itself on a single O (one with 2 Ba and 1 Te neighbours). That comes from the closed shell's own orbital, counted from the band edge, which avoids the self-interaction that spreads such a carrier. This level moves with that edge, so HSE06's shift is no part of its depth.", "At a charge of −4, its 6 nearest O (at first 1.91 Å away) move about 0.25 Å outwards. At a charge of −2, its 6 nearest O (at first 1.91 Å away) move by up to 0.7 Å outwards and 0.3 Å inwards, and two O have formed a bond of 1.48 Å. At a charge of −1, with one unpaired electron and 89% of the atoms' spin on four O, its 6 nearest O (at first 1.91 Å away) move by up to 0.7 Å outwards and 0.4 Å inwards, and two O have formed a bond of 1.40 Å. At a charge of 0, one O atom nearby moves 1.6 Å, and then has 2 O at 1.45 to 1.49 Å. At a charge of +1, with one unpaired electron and 80% of the atoms' spin on two O, one O atom nearby moves 2.3 Å, into the empty site, and then has 2 O at 1.41 to 1.46 Å. At a charge of −3 the defect has the trapped hole. 71% of its orbital is on one O, with 17% on another O nearby. The first O's bond to Te, of 1.84 Å, lengthens by 0.07 Å, and its 2 bonds to Ba, of 2.47 to 3.15 Å, lengthen by between 0.14 and 0.19 Å.", "Formation energy, not settled: 6.57 eV with the Fermi level in mid-gap (3.25 eV at the valence-band top and −0.34 eV at the conduction-band bottom), under the conditions of growth that favour the defect most, with a chemical potential, counted from the element at 0 K, of −3.75 eV for Ge, in equilibrium with O₂ gas at 1000 K and 1 bar and solid BaTeO₄ from the Materials Project. Under the conditions that favour it least, it costs 1.29 eV more. Where the energy is below zero, the defect would form until it had moved the Fermi level.", "At a charge of −1 the defect can capture a hole from the valence-band top, which frees 2.71 eV. Its luminescence isn't settled, since its levels aren't, so these numbers are only for information. The atoms then rearrange, by 13.5 amu^½ Å in mass-weighted distance, and give 1.69 eV to phonons, so the emission peaks at 1.03 eV. Of that relaxation, 0.36 eV is the correction for the cell's size, mostly for the ions' polarisation beyond it. The motion and its forces are only those within the cell. An atom moves by 1.5 Å or more, so that distance is too long if a like site lies nearer. By the forces that set off that motion, the phonons' mean energy is 24 meV, and so the Huang–Rhys factor is 69. That makes the band 0.48 eV wide at half its height in the cold, and 0.72 eV at 300 K. The two states' parabolas cross 0.16 eV up, which is the classical barrier to capture without light. Any error in HSE06's gap passes into these energies.", "At a charge of −2 at least one starting structure didn't settle, or rearranged the whole cell, and is left out. At a charge of −2 or above, the vacancy's holes can bond the anions around it in many ways. So further starting structures brought those anions together, or moved one towards the empty site. The most promising new structures, if any, were also relaxed in r²SCAN, and count where it finds them clearly lower. A still lower one isn't ruled out. The spin isn't settled, since with one unpaired electron the charge of +3 lies only about 0.01 eV higher than with three.", "Another form of this crystal is 3 meV per atom lower, so this one may be unstable to a distortion that this supercell can't hold."], "on_the_method": {"known_error": "This sort of defect wasn't checked systematically, but donors' levels deeper than 0.1 eV were 0.4 eV from measured ones on average, and anion vacancies' 0.6 eV; formation energies were 0.5 eV off for Schottky and Frenkel pairs, nearly all in halides, and a like calculation of neutral oxygen vacancies was 0.8 eV off."}}, "run_times": {"this_property": ["Our DFT code, r²SCAN single point (9 atoms, 81 k-points): 8 s on 4 vCPUs (Intel Xeon).", "Our DFT code, HSE06 single point with band energies (9 atoms, 4×4×4 k-mesh, bands at 1 k-point): 23 s on 16 vCPUs (AMD EPYC).", "Our DFT code, r²SCAN single point with band energies (9 atoms, 180 k-points, bands at 4 k-points): 15 s on 4 vCPUs (AMD EPYC).", "Our DFT code, r²SCAN DFPT Γ-point phonons, permittivity and Born charges with their ground state (9 atoms, 81 k-points, further k-points of its own for the field's response): 20 s on 16 vCPUs (AMD EPYC).", "pydefect, finite-size charge corrections, 76 runs: 2 to 5 s each on 4 vCPUs, summing to 2.9 min.", "Its runs, timed or not, include those on the perfect crystal, and any on an element, but not those behind its hull of competing phases."]}}